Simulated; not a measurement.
{"formula": "MgTiAu4", "space_group": "P4/mmm", "property": "electric field gradients and quadrupole couplings", "method": {"name": "r²SCAN", "program": "dft", "known_error": "These runs use the DFT code's usual PAW data, as the ground state did."}, "notes": ["The gradients are for atoms at rest. Vzz is the tensor's principal value of largest size. A coupling is the size of eQVzz/h, for the isotope's tabulated quadrupole moment Q (Stone, IAEA, INDC(NDS)-0833, 2021). A site's number counts its element's sites in the structure's order.", "Spin–orbit coupling is left out, which can move the gradients at and beside Au. In our tests it moved some heavy elements' by next to nothing, and Bi's in Bi₂Se₃ by over half.", "The gradients are those of the magnetic state, whose order, uneven filling of the orbitals or slight distortion can give a site a gradient or an asymmetry that the structure's symmetry forbids. Where it makes a site's atoms differ, the largest is given. An NQR line leaves out the hyperfine field of that order, which would split it."], "caution": "Some of these results are doubtful; see the notes after them.", "structure": {"cell": {"a": 3.429, "c": 8.78}, "sites": [["Mg", "1a", 0, 0, 0], ["Ti", "1d", 0.5, 0.5, 0.5], ["Au", "2g", 0, 0, 0.3422], ["Au", "2h", 0.5, 0.5, 0.1627]], "relaxed_in": "r²SCAN", "starting_structure": "a calculated one from the Alexandria database"}, "values": {"sites": {"Mg": {"Vzz_1e21_V_per_m2": 0.49, "asymmetry": 0.0, "isotope": "25Mg", "quadrupole_coupling_size_MHz": 2.38, "highest_NQR_line_MHz": 0.714}, "Ti": {"Vzz_1e21_V_per_m2": -2.25, "asymmetry": 0.0, "isotope": "49Ti", "quadrupole_coupling_size_MHz": 13.4, "highest_NQR_line_MHz": 2.88}, "Au1": {"Vzz_1e21_V_per_m2": -12.4, "asymmetry": 0.0, "Vzz_axis": "along c (along its bonds to Au and Mg)", "isotope": "197Au", "quadrupole_coupling_size_MHz": 164, "highest_NQR_line_MHz": 81.9}, "Au2": {"Vzz_1e21_V_per_m2": -22.8, "asymmetry": 0.0, "Vzz_axis": "along c (along its bonds to Au and Ti)", "isotope": "197Au", "quadrupole_coupling_size_MHz": 301, "highest_NQR_line_MHz": 151}}}, "ground_state": {"method": "r²SCAN", "program": "dft", "energy_above_hull_meV_per_atom": 55, "magnetic_order": "antiferromagnetic"}, "notes_on_the_results": {"notes": ["By Löwdin's projections in the DFT code, Au1's d orbitals hold 9.64 electrons, and dxy + dx²−y² − (dxz + dyz)/2 − dz² is −0.01, with z along the axis of Vzz; Au2's d orbitals hold 9.78 electrons, and dxy + dx²−y² − (dxz + dyz)/2 − dz² is +0.04, with z along the axis of Vzz. These counts move charge from anions to cations, so they compare only between sites with like neighbours, and to about 0.03 electron. A positive imbalance makes Vzz more positive, but uneven p orbitals, which aren't counted, often outweigh it.", "The gradient at Au1 and Au2 is less sure than the known error says. Those of linear gold(I) were 11 to 38% too small, and those of square-planar gold(III) up to 1.9 mm/s off, most of all where the measured one is near zero.", "At Mg and Ti, a coarser mesh of k-points may change the gradient by up to a quarter, or by 0.04 × 10²¹ V/m² where it is small.", "The remaining notes are on the crystal's structure and ground state.", "The crystal lies 55 meV per atom above another structure of this formula, one built by analogy with a form of MgPdAu₄, in space group Cmmm.", "Only some starts reach its moments, and DFT often gives such a metal moments that the real one lacks, so this one's may not be real."]}, "run_times": {"this_property": ["r²SCAN single point with electric field gradients (12 atoms, 968 k-points, spin-polarised): 76 s on 16 vCPUs (Intel Xeon).", "r²SCAN single point with electric field gradients on a coarser k-mesh as a check (12 atoms, 392 k-points, spin-polarised): 2.9 min on 4 vCPUs (Intel Xeon).", "r²SCAN single point (12 atoms, 392 k-points, spin-polarised): 14 s on 16 vCPUs (AMD EPYC).", "Together these used 36 vCPU-minutes."]}}